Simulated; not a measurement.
{"formula": "Bi5Sb2O12", "space_group": "C2/m", "property": "optical response and colour of a metal", "method": {"name": "r²SCAN", "program": "dft", "known_error": "In our tests on 21 metals, its reflectance near 633 nm missed the measured one by 4 percentage points in the median, but by 19 to 28 in copper, TiN and AuAl₂, and in an earlier test by 38 in VN."}, "notes": ["The spectrum is that of independent particles, without local fields or spin–orbit coupling. The free electrons' damping isn't calculated, but taken as 0.1 eV. The transitions between bands are smeared by 0.1 eV, and their lifetimes, which would smooth peaks and dips, are left out.", "A reflectance is a flat surface's at normal incidence, and the colour is that of its mirror reflection in daylight. They and ε are means over polarisations. The film is free-standing and has that mean ε, and the sunlight is AM1.5G. The sphere is far smaller than the wavelength, and a value for a range is a mean over photon energy.", "The lowest plasmon is taken as the first energy at which ε₁ rises through zero with an ε₂ under 2, or under 5 if that zero is sharp. The strongest peak of energy loss can lie far higher."], "structure": {"cell": {"a": 13.301, "b": 6.184, "c": 7.687, "beta": 110.03}, "sites": [["Bi", "2a", 0, 0, 0], ["Bi", "4i", 0.2879, 0, 0.1509], ["Bi", "4i", 0.3085, 0, 0.6862], ["Sb", "4h", 0, 0.2459, 0.5], ["O", "4i", 0.0051, 0, 0.3261], ["O", "4i", 0.4969, 0, 0.6729], ["O", "8j", 0.1488, 0.241, 0.0982], ["O", "8j", 0.1602, 0.2626, 0.6071]], "relaxed_in": "r²SCAN", "starting_structure": "a calculated one from the Alexandria database"}, "values": {"unscreened_plasma_energy_of_free_electrons_eV": 1.69, "least_unscreened_plasma_energy_over_polarisations_eV": 0.86, "polarisation_of_plasmon_and_onset": "in the direction in which the crystal conducts best", "lowest_plasmon_eV": 1.16, "interband_onset_eV": 0.6, "width_of_clear_window_above_plasmon_eV": 0.0, "reflectance_percent": {"450 nm": 17, "550 nm": 14, "633 nm": 15, "650 nm": 15}, "permittivity_at_633_nm": {"ε1": 4.3, "ε2": 1.8}, "interband_ε2": {"0.5 eV": 0.3, "0.75 eV": 2.2, "1 eV": 3.3, "1.25 eV": 4.2, "1.5 eV": 1.8, "2 eV": 1.6, "3 eV": 0.57, "5 eV": 6.2}, "colour_CIELAB": {"L*": 45, "a*": 2, "b*": -5, "C*": 5}, "sunlight_absorbed_by_an_opaque_piece_percent": 81, "daylight_through_a_10_nm_film_percent": 86, "width_of_hyperbolic_range_eV": 0.35, "absorption_of_a_small_sphere_in_water_um2_per_um3": {"400 to 700 nm": 3.3, "700 to 1350 nm": 6.9}, "mean_interband_ε2_from_800_to_2500_nm": 2.7}, "ground_state": {"method": "r²SCAN", "program": "dft", "energy_above_hull_meV_per_atom": 128, "magnetic_order": "none"}, "notes_on_the_results": {"notes": ["The free electrons' plasma energy is 1.69 eV (2.5 along b, 1.2 at 14° from c and 0.9 at 34° from a). The plasmon is given for light polarised in the direction in which the crystal conducts best. With the transitions between bands, the lowest plasmon lies at 1.16 eV, where that polarisation's ε₁ rises through zero and ε₂, with the free electrons' part, is 1.8.", "Up to 8 eV, the mean ε₂ of the transitions between bands has local peaks of 4.8 at 1.2 eV, 6.6 at 5.1 eV and 6.6 at 7.2 eV. For light polarised in the direction in which the crystal conducts best, the ε₂ of the transitions between bands first reaches 1 at 0.60 eV. It is over 1 at the plasmon, so no clear window, in which it would stay under 1, opens there.", "At 633 nm, depending on the polarisation, the reflectance runs from 12 to 19%, a contrast of 7 points.", "Between 0.5 and 5 eV, a small sphere of it in water absorbs with its most prominent peak at 1.00 eV, where its cross-section for each volume is 10 μm² per μm³ and ε is −1.6 + 3.0i for the polarisation that absorbs most. By 5 eV that cross-section has risen further, to 22. The sphere's plasmon needs ε₁ near −3.5 and a small ε₂.", "From 0.33 eV to 0.68 eV the crystal is hyperbolic: ε₁ is negative for one polarisation and positive for another, and in both larger in size than ε₂. The loss matters least at 0.47 eV, where ε is −20 + 5.9i along b and 5.5 + 1.2i at 42° from a. Its lower end is set by the positive ε₁, and just beyond it ε is 2.0 + 2.5i at 37° from a. Its upper end is set by the negative ε₁, and just beyond it ε is −4.2 + 4.5i along b.", "The remaining notes are on the crystal's structure and ground state.", "Spin–orbit coupling takes the ground state's density of states at the Fermi level from 0.08 to 0.15 per eV per atom."]}, "run_times": {"this_property": ["r²SCAN single point with independent-particle optics (19 atoms, 196 k-points, 179 bands, k·p interpolation between the k-points): 82 s on 16 vCPUs (Intel Xeon)."]}}